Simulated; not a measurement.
{"formula": "Cs3La2SmS6", "space_group": "C2/m", "property": "relaxed structure and formation energy", "method": {"name": "r²SCAN+rVV10", "program": "our DFT code"}, "notes": ["A learned potential took the relaxation's first steps, and DFT finished it. No distortion of lower symmetry was looked for, except any that an order of spins or orbitals brings, so the crystal may be unstable against one.", "The hull is built from a list of measured and predicted phases of these elements, in the same method. Most of those were relaxed by a learned potential and then loosely by DFT, which in a few left the potential's cell as it was.", "A label such as Cs1 counts that element's sites, in the structure's order.", "The formation energy is relative to bcc Cs, double hcp La, rhombohedral Sm and orthorhombic S₈.", "Our list of phases has no other structure of this formula, so none was compared.", "Sm is calculated as trivalent, with its 4f electrons held in the core, so their moment and levels are left out. Its PAW file is pslibrary's, regenerated with an added f projector that was set by agreement with VASP.", "Holding 4f in the core leaves false steps in formation energy from one lanthanide to the next. The energy above the hull mostly cancels these steps. A frozen 4f shell overstates the lanthanides' contraction. In our r²SCAN tests against measured cells, insulators' volumes were typically 2% too large with Pr or Nd and 1 to 2% too small with Dy to Tm, against 0.5% too large with Y, La or Lu. Sm's empty 4f level may really lie below the conduction band, and narrow the gap.", "The gap in r²SCAN+rVV10 is usually too narrow, unless a real 4f level lies inside it."], "structure": {"cell": {"a": 7.37, "b": 12.765, "c": 8.403, "beta": 107}, "sites": [["Cs", "2a", 0, 0, 0], ["Cs", "4g", 0, 0.3325, 0], ["La", "4h", 0, 0.1666, 0.5], ["Sm", "2d", 0, 0.5, 0.5], ["S", "4i", 0.2371, 0, 0.6886], ["S", "8j", 0.2256, 0.3371, 0.6881]], "relaxed_in": "r²SCAN+rVV10", "before_relaxation": {"source": "a calculated one from the Alexandria database", "space_group": "C2/m", "cell": {"a": 7.448, "b": 12.899, "c": 8.452, "beta": 107.08}, "sites": [["Cs", "2a", 0, 0, 0], ["Cs", "4g", 0, 0.333, 0], ["La", "4h", 0, 0.1667, 0.5], ["Sm", "2d", 0, 0.5, 0.5], ["S", "4i", 0.2354, 0, 0.686], ["S", "8j", 0.2253, 0.3367, 0.6858]]}}, "values": {"formation_energy_eV_per_atom": -2.179, "energy_above_hull_meV_per_atom": 4, "band_gap_eV": 2.65, "gap_is_direct": false, "least_direct_gap_eV": 2.78, "density_g_per_cm3": 4.48, "volume_Å3_per_atom": 31.5, "magnetic_order_without_4f_moments": "none", "dimensions_of_bonding": 3, "is_polar": false, "nearest_neighbours_Å": {"Sm–S": 2.84, "La–S": 2.91, "Cs–S": 3.49}, "neighbours": {"Cs1": "6 S (4 at 3.49 and 2 at 3.55 Å)", "Cs2": "6 S (4 at 3.49 and 2 at 3.54 Å)", "La": "6 S at 2.91 Å [LaS₆ octahedron, angles 83 to 95°]", "Sm": "6 S at 2.84 Å [SmS₆ octahedron, angles 86 to 94°]", "S1": "1 Sm at 2.84 Å, 2 La at 2.91 Å and 3 Cs (2 at 3.49 and 1 at 3.55 Å)", "S2": "1 Sm at 2.84 Å, 2 La at 2.91 Å and 3 Cs (2 at 3.49 and 1 at 3.54 Å)"}, "lowest_mixture_of_other_formulas": [{"formula": "CsLaS2", "space_group": "P6_3/mmc", "share_of_atoms": 0.667, "formation_energy_eV_per_atom": -2.196, "structure_is_by_analogy": true}, {"formula": "CsSmS2", "space_group": "P6_3/mmc", "share_of_atoms": 0.333, "formation_energy_eV_per_atom": -2.157, "structure_is_by_analogy": true}], "energy_above_that_mixture_meV_per_atom": 4}, "notes_on_the_results": {"notes": ["Through its 6 S, La shares edges with 3 La and 3 Sm. Through its 6 S, Sm shares edges with 6 La. That count leaves out Cs.", "No moments survive from a start with parallel spins.", "The band gap is indirect, from Γ to the zone-boundary point k = (0, 1, 0). The least direct gap lies at a point near k = (0.5, 0.39, −0.5). Here k is in the reciprocal axes of the conventional cell."], "on_the_method": {"known_error": "On compounds with a large volume per atom in our tests, it missed measured formation enthalpies by 0.06 eV per atom and volumes by 1.7% on average. Its competing phases and elements may have used any of our builds. Put on one zero, their energies agreed within 0.13 meV per atom in nine of ten, but about one magnetic run in fifty ended in another state."}}, "run_times": {"relaxation_and_ground_state": ["The learned potential PET-OMat, first guess at the structure, which DFT may not use (12 atoms): 8 s on 4 vCPUs (Intel Xeon).", "Our DFT code, r²SCAN+rVV10 single point (12 atoms, 3×3×3 k-mesh, spin-polarised): 29 s on 4 vCPUs (Intel Xeon).", "Our DFT code, r²SCAN+rVV10 single point (12 atoms, 100 k-points): 5 s on 16 vCPUs (AMD EPYC).", "Our DFT code, r²SCAN+rVV10 relaxation (12 atoms, 3×3×3 k-mesh, 5 steps): 11 s on 16 vCPUs (Intel Xeon).", "Our DFT code, r²SCAN+rVV10 single point with band energies, 3 runs (12 atoms, 3×3×3 k-mesh): from 5 s (bands at 51 k-points) to 10 s (bands at 53 k-points) on 16 vCPUs, summing to 21 s.", "Together these used 12 vCPU-minutes."]}}